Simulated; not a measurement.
{"film": "Ni", "face": "Ni(111)", "precursor": "Ni(CO)4", "co_reactants": ["CH3CH2I", "H2"], "about": "A calculated cycle of thermal atomic layer deposition (ALD), in growth on one face of the film itself, so it says nothing of nucleation on another material. Its values are calculated, and use a measurement only where they say so. The precursor and the process may never have been tried, and volatility wasn't calculated. * marks an adsorbed species, (g) a gas and (s) a solid. Formulas show which atoms are joined, and no multiple bonds.", "caveat": "In rev-vdW-DF2's tests of this slab with Cl, CO and an adatom, a finer k-mesh than the energies' moved an energy of adsorption by up to 0.01 eV (0.8%), a wider cell (where the site was the same) by 0.007 eV (0.4%), and more held layers by 0.01 eV (0.6%), where the percentages are of those energies' mean size. r²SCAN+rVV10 makes the clean slab a stronger magnet than rev-vdW-DF2 does (0.81 μB an atom against 0.65), and can stand apart on it: counted from CH₄ and H₂, it puts a C atom 0.48 eV higher, against at most 0.13 on the pure metals without spin.", "series": ["Thermal ALD on Ni(111) with CH3CH2I and then H2, in which the metal's precursor changes", "Thermal ALD on Ni(111) from Ni(CO)4, in which the co-reactant changes", "Thermal ALD from Ni(CO)4 and CH3CH2I and then H2, in which the film or its face changes"], "conditions": "Ni(CO)4 at 10 Pa for 2 s, then CH3CH2I at 100 Pa for 10 s, then H2 at 100 Pa for 10 s, each followed by 5 s in vacuum.", "method": {"slab": "The slab was cut from the crystal at rev-vdW-DF2's lattice (a = 3.497 Å), and is 6.1 Å thick, with its lowest 50% of atoms held. It's a magnet in rev-vdW-DF2, with up to 0.7 μB on an atom, and the learned potentials that proposed its structures take no spin.", "dft": "Plane-wave PAW DFT in our DFT code. Each adsorbed fragment and each step was calculated alone on a slab about 11 to 14 Å wide. Learned potentials proposed poses and paths, and rev-vdW-DF2 gave the structures and the adsorbates' harmonic vibrations. r²SCAN+rVV10, optB88-vdW and RPBE are single points on those. optB88-vdW is close kin to rev-vdW-DF2, so their agreement shows little. RPBE has no dispersion, and can leave a molecule unbound on those structures, which acts as a false barrier to its landing, so its kinetics means little for bulky precursors.", "network": "The steps were listed by rule: the loss of each ligand, the scissions of small fragments, chosen transfers of H and of ligands, and the ways to volatile products. A step outside that list may be faster. A metal complex or silane that any of our cycles doses is taken only in the pose in which it lands, even where a step makes it on the face. Some have a form that is lower by 0.2 to about 2 eV, so such a step can be far too slow. A larger ligand breaks down only by the one or two routes that a rough search with the learned potential PET-MAD found easiest, and takes H in one order. That choice matters: for one Ru precursor, adding other cycles' carbon fragments cut the growth 7 to 600 times, and the precursor's own deposition thousands of times.", "rates": "Harmonic transition-state theory, on the adsorbates' own modes less a saddle's lowest, with those under 50 cm⁻¹ raised to that, and ideal gases with their full entropy. There's no tunnelling, and equivalent paths count once. Diffusion and a molecule's landing in its adsorbed state are assumed to have no barrier. An atom joins or leaves a solid, with no barrier, as a bare adatom. On a flat face a lone one usually lies well above the solid, so the last ligand may leave more easily at a real step or island. A metal atom can also do so with one of the face's O, as at a kink, and in a further run with one halogen. Either can give etching, which may or may not be real. Where DFT's layers of a compound film's own elements, or of Al or Zn, gather into islands, atoms also pass straight between those and the solids, which can speed etching as well as growth, though a step's values are a lone adatom's. Other atoms first have to leave theirs.", "simulation": "Our own mean-field rate equations, with 15 sites a nm² and nothing fitted to measurements, ran from the clean face for up to 100 cycles. Residues can go on building up for thousands, so even a growth that isn't marked as still changing may later fall, or stop. By-products never return, one with a metal, Si or B but no C or H leaves no faster than its vapour pressure in that functional allows (where it isn't also a reactant, and the calculated solids and 100 Pa of O2 can make it up; RPBE's is often many powers of ten above the others', and can give false etching), and the face keeps its structure. In a cycle, residues stay on top and block the face, and a solid that their chemical potentials favour is only noted. The precursor was also run by itself, on the steps that all its cycles on this face share, and once more with its metal's carbides, nitrides, oxides and phosphides free to grow and one atomic layer of the film within reach. Any carbon of its own can also become graphite, with no barrier, in a third such run, and in no other. In those three its own O, and its N except on a nitride, are crowded as its other fragments are. No other solid has a surface of its own, so the model can miss the growth of an oxide that ends a real window. The cycles ended sooner only where they repeated exactly, or were very slow to integrate. Any others are marked as still changing if their deposit varied by over 5% plus 0.005 atoms a nm² in the last 30, unless they swing. A swing's mean can depend on the time steps. Bare foreign adatoms that are under 1e-20 a site name no solid, unless the face also holds islands of them, or bare carbon chains.", "crowding": "A fragment's binding weakens as in DFT's layers of it, or of one with the same two or more atoms other than H, and steeply beyond the densest, which a small cell can make too sharp for a large ligand. Any other, and NH3, is raised by the layer's spreading pressure times its van der Waals footprint, and if it's volatile by at most its binding. Any attraction in DFT's layers is left out, unless single atoms gather into islands. A gas with a calculated vapour pressure counts as volatile above 1e-4 Pa, a sharp switch that can itself start or stop the growth. Only this cycle's own layers lend their curves, so another cycle on this face may crowd the same fragment differently. A molecule that may lie on top of the layer takes almost no room, so one that evaporates slowly can pile up past a layer. A metal complex's saddle is raised as its reactants are, and any other by the mean of its two sides. There are no hydrogen bonds between unlike species, so NH3 and H2O are hindered too much. In 5678 of our rev-vdW-DF2 calculations of a fragment or a saddle in a layer of another, made after this rule was chosen, the mean rise was 0.52 eV, and 0.80 eV by this rule, whose mean error was 0.50 eV (77% of the rises' mean size). 40% of those layers were of O, CO, Cl or F, and 75% on pure metals. A full layer can jam, since a step's products need their whole size in it, which can give a false lack of growth. Growth can be very sensitive to those sizes: making one residue 7% smaller cut one cycle's a hundredfold, and giving fragments that differ only in H their own sizes, in place of one, moved some onsets by over 200 K, in several functionals alike. The model also assumes that H crowds only H, that bare metal atoms crowd only each other, that a co-reactant's own O, N, halogen, Si, B, Al or Zn species crowd only each other (but for O beside a halide or oxide precursor), and that all the rest crowd each other. In DFT's layers those groups do crowd each other. The assumption stands in for a real layer's defects and for reactions on top of it, so the groups' amounts can add up to more than a real face holds. One further run has a single group. Where a layer was calculated in two cells, and its lone fragment binds more strongly in the wider one than in the narrower, that gain is left out, as is any smaller repulsion."}, "checks_against_measurements": ["This model missed our pass mark against published processes (70% of each outcome right, and temperatures within 50 K, better than guessing their median and 75% in order). So did an earlier version, whose cases guided its changes. It ran at its own doses, on flat faces, and is fitted to no case, but wasn't built blind to any. Growth counted, self-limited or not, at any temperature that the paper tried, unless one foreign solid stayed favoured. The figures are rev-vdW-DF2's. Its new cases are too few for a pass. Of 6 processes that grew the metal, it grew it in 3, but all of those are just old cases with one more dose. In 6 that grew an oxide or a nitride, it grew no metal, but nothing else either. For 7 precursors, its temperatures of decomposition were a mean 219 K from the published ones (42% of the absolute temperature; +162 K with its sign), or 120 K (23%; +40 K) if their carbon can become graphite, against 85 K for guessing their median. Many of the published ones are only upper bounds, and one is disputed. On the old cases, which are no test of the changes, it grew the metal in 19 of the 24 that did (RPBE in 4, and rev-vdW-DF2 in 2 if every adsorbate crowds every other), and wrongly in 3 of the 11 that didn't. It was off by 78 K (16%; +58 K) in 18 lowest reported temperatures of growth, against 47 K for guessing, and by 267 K (50%; +255 K) in 8 of decomposition, or 126 K (24%; +37 K) with graphite, against 86 K. Temperatures outside 50 to 650 °C count as those ends, and without graphite 9 of the 15 precursors didn't decompose below 650 °C. Most of the processes that grew the metal burn the ligands of Ru, Rh or Ir, and none confirms the model's growth from a chloride, or of a silicide or an aluminide.", "The model also missed our pass mark on published processes for Co, Cu, Ni, Pt, W and four nitrides, with no silicide or aluminide among them. They were listed beforehand, but the model was then changed after runs on closely related cycles, and a few weren't calculated. In rev-vdW-DF2 it grew the metal in 13 of 15 that did (7 if every adsorbate crowds every other, and 4 in RPBE), though two of those were only a Cu precursor's own decomposition. The count stayed at 13 until more of nitrogen's steps were added, which made it 14, but that came after these results had been seen, so the gain is no test. It grew the metal in just 2 of 12 more that had been set aside as poorer tests. It grew a conducting nitride in 2 of 10 that did, and only from 450 °C. Of 28 that gave an oxide, another nitride or nothing, it wrongly grew the conductor in 11 (4 with that crowding), and nothing in 14. With O₂ or O₃ as the only co-reactant, all 12 processes of Co, Cu, Ni and W really gave oxides, but it gave the metal in 7. It was off by a mean 122 K (23% of the absolute temperature; +89 K with its sign) in 11 lowest reported temperatures of growth, most of all on the nitrides, against 79 K for guessing their median. In 11 temperatures of decomposition, many only bounds and none on Cu or Ni, it was off by 264 K (51%; +264 K), or 135 K (26%; +84 K) with graphite, against 66 K. Those figures count as 650 °C the 2 that didn't grow below that, and the 7 that didn't decompose (1 with graphite).", "Against the tabulated enthalpies of 26 whole reactions of 12 precursors (halides, carbonyls and RuO₄), for each molecule of precursor, the mean absolute error was 1.57 eV (47% of the mean size) in rev-vdW-DF2, 1.59 (47%) in r²SCAN+rVV10, 1.94 (57%) in optB88-vdW and 1.76 (52%) in RPBE. Every one was too far uphill in every method, so the methods' spread doesn't show this error. VASP repeated three of them in all but RPBE, and was a further 0.05 to 0.36 eV uphill (2% to 13% of the error). In rev-vdW-DF2, 93 differences between them of over 0.3 eV (5.1 on average) were 15% off, and 95% had the right sign. So rev-vdW-DF2 missed our pass mark (0.5 eV and 15%). For 3 that burn two precursors' ligands, the mean absolute error was 5.53 eV (8.9% of the mean size) in rev-vdW-DF2, 4.46 (7.1%) in r²SCAN+rVV10, 5.67 (9.1%) in optB88-vdW and 4.88 (7.8%) in RPBE. So rev-vdW-DF2 missed our pass mark (the same).", "Against 15 barriers of small molecules on Ru, Rh, Ir and NiAl, derived from measurements (three are those of functionals that match molecular beams, one of them RPBE), the mean absolute error was 0.41 eV (46% of the mean size) in rev-vdW-DF2, 0.50 (55%) in r²SCAN+rVV10, 0.35 (39%) in optB88-vdW and 0.16 (18%) in RPBE. On average rev-vdW-DF2 put the 7 from the gas 0.56 eV (77%) too low, the 5 splittings on the surface 0.29 eV (31%) too low and the 3 recombinations 0.28 eV (22%) too high. In rev-vdW-DF2, 29 differences between them of over 0.2 eV (0.87 on average) were 58% off, and 86% had the right sign. So rev-vdW-DF2 missed our pass mark (0.2 eV and 25%, with differences under 50% off and 85% right in sign). RPBE met it. Trends between faces are barely tested. No measured case had a halogen, a precursor or a large ligand, or was on Mo or a silicide.", "Against 9 binding energies of H, O and small molecules on Ru, Rh and Ir, derived from measurements, the mean absolute error was 0.33 eV (29% of the mean size) in rev-vdW-DF2, 0.49 (43%) in r²SCAN+rVV10, 0.33 (29%) in optB88-vdW and 0.29 (25%) in RPBE. In rev-vdW-DF2, all of them were too strong. RPBE's error is mostly that of NH₃ and two alkanes, which it binds too weakly or not at all. In rev-vdW-DF2, 7 differences between them of over 0.2 eV (0.61 on average) were 25% off, and 100% had the right sign. So rev-vdW-DF2 missed our pass mark (0.2 eV and 25%, with differences under 50% off and 85% right in sign). Trends between faces are barely tested. No measured case had a halogen, a precursor or a large ligand, or was on Mo or a compound."], "this_network": {"fragments": 47, "steps": {"with a saddle": 62, "with no saddle on their lowest proposed path": 2, "with an estimated top": 3, "dropped, since a fragment of theirs falls apart by itself": 4}, "layers": 11}, "how_steps_are_given": "Each functional's list is the reaction energy and the barrier (electronic, in eV), and log10 of the rate constant per second at 200, 300 and 400 °C. All are for the bare face, and count from reactants that lie apart, so crowding changes them. A rate is the constant times each reactant's coverage, and a landing's is for one site at its dose's pressure. The bonds and the prefactor are rev-vdW-DF2's, and the prefactor goes with the electronic barrier at 300 °C. The lists of fastest steps rank only scissions, chosen transfers and desorption, and not additions or most other reverse steps, which may be faster.", "cycle": {"simulation": "rev-vdW-DF2's at 75 °C", "outcome": "unlimited growth, with solid C favoured", "its last cycle's balance for each Ni atom, to two figures, without traces but with side reactions, which an endless supply of gas can make huge": "Ni(CO)4(g) → Ni(s) + 4 CO(g)", "route": "One closed route along that cycle's net flows, for one unit of Ni. Others run beside it, so its net reaction needn't be the balance. On balance this route takes up no CH3CH2I and H2.", "net": {"reaction": "Ni(CO)4(g) → Ni(s) + 4 CO(g)", "electronic energy, and free energy at 200, 300 and 400 °C with each gas at 1 bar, in eV": {"rev-vdW-DF2": [2.85, 0.69, 0.28, -0.12], "r²SCAN+rVV10": [2.96, 0.81, 0.4, 0.0], "optB88-vdW": [2.76, 0.6, 0.19, -0.21], "RPBE": [2.65, 0.5, 0.09, -0.31]}, "agreement": "The functionals agree on the sign at 300 °C, where they differ by up to 0.31 eV, or 129% of its mean size.", "by_other_methods": {"about": "Enthalpy at 298 K, partly from measurement. The gases and the solid's free atoms are in each method, in Gaussians, with rev-vdW-DF2's vibrations. The atoms condense by their elements' measured enthalpies of sublimation (CRC Handbook, 2000), and a compound forms from its elements in rev-vdW-DF2. It has no spin–orbit coupling, whose lowering of a heavy atom would put deposition further downhill. No rate or simulation uses it. Against the tabulated enthalpies of 12 reductions of gaseous halides and oxides by H₂, the mean absolute error was 0.46 eV (20% of the mean size) in ωB97M-V, 0.55 (23%) in ωB97M(2) and 0.35 (15%) in CCSD(T). So ωB97M-V missed our pass mark (0.5 eV and 15%). On the 26 reactions by which the slabs' methods were checked, the mean absolute error was 0.72 eV (21% of the mean size) in ωB97M-V, 0.85 (25%) in ωB97M(2) and 0.32 (9.4%) in CCSD(T). On the 3 that burn ligands, the mean absolute error was 1.68 eV (2.7% of the mean size) in ωB97M-V, 1.68 (2.7%) in ωB97M(2) and 0.32 (2.1%) in CCSD(T) (on the 1 that gave a value). No scored case had Rh or Ir. The double hybrid ωB97M(2) can break down on Ni and Co complexes: it gives 4.0 eV for Ni(CO)4 → Ni + 4 CO, over twice CCSD(T)'s 1.9. No scored case had Co.", "enthalpy_at_25_°C_eV": {"CCSD(T)": 1.86, "ωB97M-V": 0.74, "ωB97M(2)": 4.01}}}, "doses": [{"dose": "Ni(CO)4", "sum": "Ni(CO)4(g) → Ni(s) + 4 CO(g)", "steps": [{"step": "Ni(CO)4(g) → Ni(CO)4*", "rev-vdW-DF2": [-2.75, 0.0, 3.8, 3.7, 3.7], "r²SCAN+rVV10": [-3.07, 0.0, 3.8, 3.7, 3.7], "optB88-vdW": [-2.69, 0.0, 3.8, 3.7, 3.7], "RPBE": [-1.13, 0.0, 3.8, 3.7, 3.7]}, {"step": "Ni(CO)4* → Ni(CO)3* + CO*", "note": "Its lowest proposed path had no saddle. Any further barrier is the height of a pose on that path over the lowest one.", "rev-vdW-DF2": [-1.15, 0.0, 13.0, 13.1, 13.1], "r²SCAN+rVV10": [-1.12, 0.0, 13.0, 13.1, 13.1], "optB88-vdW": [-1.01, 0.0, 13.0, 12.9, 12.7], "RPBE": [-0.65, 0.03, 11.1, 11.1, 11.1], "log10_prefactor": 13.1}, {"step": "Ni(CO)3* → Ni(CO)2* + CO*", "note": "Its lowest proposed path had no saddle. Any further barrier is the height of a pose on that path over the lowest one.", "rev-vdW-DF2": [-0.18, 0.0, 13.0, 13.1, 13.1], "r²SCAN+rVV10": [0.09, 0.09, 11.8, 12.0, 12.2], "optB88-vdW": [-0.14, 0.0, 13.0, 13.1, 13.1], "RPBE": [-0.3, 0.0, 13.0, 13.1, 13.1], "log10_prefactor": 13.1}, {"step": "Ni(CO)2* → Ni(CO)* + CO*", "rev-vdW-DF2": [0.11, 0.24, 9.8, 10.3, 10.6], "r²SCAN+rVV10": [0.1, 0.2, 10.2, 10.6, 10.9], "optB88-vdW": [0.04, 0.17, 10.5, 10.8, 11.1], "RPBE": [0.01, 0.18, 10.4, 10.8, 11.0], "bonds_at_the_saddle": "Ni–O 3.23 Å", "log10_prefactor": 12.4}, {"step": "Ni(CO)* → Ni* + CO*", "rev-vdW-DF2": [-0.03, 0.09, 11.7, 11.9, 12.0], "r²SCAN+rVV10": [0.11, 0.16, 11.0, 11.3, 11.5], "optB88-vdW": [-0.06, 0.06, 12.0, 12.1, 12.2], "RPBE": [-0.14, 0.01, 12.6, 12.6, 12.6], "bonds_at_the_saddle": "Ni–C 2.98 Å", "log10_prefactor": 12.7}, {"step": "CO* → CO(g)", "times": "4", "rev-vdW-DF2": [2.01, 2.01, -4.7, -1.1, 1.4], "r²SCAN+rVV10": [2.03, 2.03, -4.9, -1.3, 1.2], "optB88-vdW": [1.93, 1.93, -3.9, -0.4, 2.0], "RPBE": [1.48, 1.48, 1.0, 3.6, 5.4], "log10_prefactor": 16.5}, {"step": "Ni* → Ni(s)", "reaction_energy_eV": {"rev-vdW-DF2": -1.17, "r²SCAN+rVV10": -1.26, "optB88-vdW": -1.11, "RPBE": -1.05}}]}]}, "competing_reactions": {"fastest_steps_of_each_reactant_and_ligand": {"Ni(CO)4*": [{"step": "Ni(CO)4* → Ni(CO)3* + CO*", "values": "as above"}, {"step": "Ni(CO)4* → Ni(CO)4(g)", "rev-vdW-DF2": [2.75, 2.75, -11.8, -6.8, -3.3], "r²SCAN+rVV10": [3.07, 3.07, -15.1, -9.6, -5.7], "optB88-vdW": [2.69, 2.69, -11.1, -6.2, -2.8], "RPBE": [1.13, 1.13, 5.5, 7.5, 8.9], "log10_prefactor": 17.4}], "CH3CH2I*": [{"step": "CH3CH2I* → CH3CH* + H* + I*", "note": "Its top isn't a converged saddle, but is held where a learned potential's was. In DFT further bonds parted beyond its top. No minimum was found for CH3CHI*, whose pieces stand for it.", "rev-vdW-DF2": [-1.4, 8.9, 9.4, 9.7], "r²SCAN+rVV10": [-1.62, 0.25, 9.3, 9.7, 9.9], "optB88-vdW": [-1.26, 0.33, 8.5, 9.0, 9.4], "RPBE": [-0.99, 6.5, 7.4, 8.0], "log10_prefactor": 11.9}, {"step": "CH3CH2I* → C2H5* + I*", "note": "Its top isn't a converged saddle, but is held where a learned potential's was.", "rev-vdW-DF2": [-1.13, 7.9, 8.8, 9.4], "r²SCAN+rVV10": [-1.47, 0.41, 9.0, 9.6, 10.1], "optB88-vdW": [-1.04, 0.54, 7.6, 8.5, 9.1], "RPBE": [-0.8, 0.75, 5.4, 6.7, 7.6], "log10_prefactor": 13.2}, {"step": "CH3CH2I* → CH3CH2I(g)", "rev-vdW-DF2": [1.1, 1.1, 4.9, 6.8, 8.1], "r²SCAN+rVV10": [1.18, 1.18, 4.0, 6.1, 7.5], "optB88-vdW": [1.11, 1.11, 4.8, 6.7, 8.0], "RPBE": [0.15, 0.15, 13.0, 13.1, 13.1], "log10_prefactor": 16.5}], "H2*": [{"step": "H2* → 2 H*", "rev-vdW-DF2": [-0.82, 0.07, 13.0, 13.1, 13.1], "r²SCAN+rVV10": [-0.85, 0.07, 13.0, 13.1, 13.1], "optB88-vdW": [-0.79, 0.1, 12.8, 12.9, 12.9], "RPBE": [-0.76, 0.09, 12.9, 13.0, 13.0], "bonds_at_the_saddle": "H–H 1.13 Å", "log10_prefactor": 13.7}, {"step": "H2* → H2(g)", "rev-vdW-DF2": [0.26, 0.26, 11.8, 12.2, 12.4], "r²SCAN+rVV10": [0.35, 0.35, 10.9, 11.4, 11.7], "optB88-vdW": [0.2, 0.2, 12.5, 12.7, 12.9], "RPBE": [0.0, 0.0, 13.0, 13.1, 13.1], "log10_prefactor": 14.4}], "CO*": [{"step": "CO* → CO(g)", "values": "as above"}, {"step": "CO* → C* + O*", "rev-vdW-DF2": [1.17, 2.83, -17.4, -12.2, -8.6], "r²SCAN+rVV10": [1.05, 2.79, -17.0, -11.9, -8.3], "optB88-vdW": [1.19, 2.84, -17.6, -12.3, -8.7], "RPBE": [1.51, 3.11, -20.4, -14.7, -10.7], "bonds_at_the_saddle": "C–O 1.83 Å", "log10_prefactor": 12.7}]}, "the_precursor_alone": {"about": "One dose and purge of the precursor on the clean face at 400 °C, in rev-vdW-DF2's simulation.", "gases_given_off_less_taken_up_per_nm2": {"CO(g)": 620000, "Ni(CO)4(g)": -160000}, "left_on_each_nm2": {}, "one_of_its_routes": "Ni(CO)4(g) → Ni(s) + 4 CO(g)", "steps": [{"step": "Ni(CO)4(g) → Ni(CO)4*", "values": "as above"}, {"step": "Ni(CO)4* → Ni(CO)3* + CO*", "values": "as above"}, {"step": "Ni(CO)3* → Ni(CO)2* + CO*", "values": "as above"}, {"step": "Ni(CO)2* → Ni(CO)* + CO*", "values": "as above"}, {"step": "Ni(CO)* → Ni* + CO*", "values": "as above"}, {"step": "CO* → CO(g)", "times": "4", "values": "as above"}, {"step": "Ni* → Ni(s)", "values": "as above"}]}, "by_thermodynamics": {"about": "Each reactant's most favourable overall reaction by itself or with the film, whatever its rate, among the calculated solids and this network's gases, by rev-vdW-DF2's free energy at 300 °C.", "Ni(CO)4": {"reaction": "Ni(CO)4(g) → Ni(s) + 2 C(s) + 2 CO2(g)", "electronic energy, and free energy at 200, 300 and 400 °C with each gas at 1 bar, in eV": {"rev-vdW-DF2": [-2.22, -2.36, -2.4, -2.44], "r²SCAN+rVV10": [-2.35, -2.49, -2.53, -2.57], "optB88-vdW": [-2.1, -2.24, -2.28, -2.31], "RPBE": [-1.62, -1.76, -1.8, -1.84]}, "agreement": "The functionals agree on the sign at 300 °C, where they differ by up to 0.73 eV, or 32% of its mean size."}, "CH3CH2I": {"reaction": "1/2 Ni(s) + CH3CH2I(g) → 1/2 NiI2(s) + 3/4 C(s) + 5/4 CH4(g)", "electronic energy, and free energy at 200, 300 and 400 °C with each gas at 1 bar, in eV": {"rev-vdW-DF2": [-1.06, -1.09, -1.09, -1.08], "r²SCAN+rVV10": [-1.4, -1.42, -1.42, -1.42], "optB88-vdW": [-1.18, -1.21, -1.21, -1.2], "RPBE": [-0.65, -0.67, -0.67, -0.67]}, "agreement": "The functionals agree on the sign at 300 °C, where they differ by up to 0.75 eV, or 68% of its mean size."}, "H2": "none"}, "decomposition_in_the_gas": {"method": "Single points in Gaussian bases in our DFT code, on PBE0-D3(BJ) structures, for the single steps that a search with the learned potential OrbMol-v2 found likeliest. Saddles have transition-state theory's rates, and bonds that break without one a ceiling, from rejoining at every collision. The rates are for 10 Pa of the vapour in 100 Pa of N2, and are forward ones alone, so less is lost where the products rejoin. Surfaces, chains and routes of several steps aren't counted, and can be far faster. Against 5 measured rates of silanes' and aluminium alkyls' eliminations at high pressure, the rates were off by a mean factor of 18.1 in ωB97M-V, 19.8 in PBE0-D3(BJ) and 86.0 in r²SCAN-D4. As free-energy barriers, in ωB97M-V, 8 differences between them of over 0.2 eV (0.68 on average) were 29% off, and 100% had the right sign. So ωB97M-V missed our pass mark (tenfold, with differences under 50% off and 85% right in sign). No transition metal's rate was checked, nor the slowing at low pressure. These rates aren't in the simulation.", "Ni(CO)4": {"fastest_at_400_°C": "Ni(CO)4 → Ni(CO)3 + CO", "doubts": ["Some of these results are doubtful; see the notes after them."], "log10 of a ceiling on the calculated channels' forward rate per second at 200, 300 and 400 °C": {"ωB97M-V": [4.4, 5.4, 6.0], "PBE0-D3(BJ)": [3.4, 4.7, 5.5], "r²SCAN-D4": [1.8, 3.6, 4.7], "ωB97M(2)": [0.3, 2.5, 3.9], "CCSD(T)": [2.6, 4.2, 5.1]}, "notes_on_the_results": {"doubts": ["ωB97M-V's energy of Ni(CO)4 → Ni(CO)3 + CO is 29 kJ/mol below CCSD(T)'s 131 (both electronic), so the main value is unsure."]}}, "CH3CH2I": {"fastest_at_400_°C": "CH3CH2I → C2H5 + I", "log10 of a ceiling on the calculated channels' forward rate per second at 200, 300 and 400 °C": {"ωB97M-V": [-9.1, -5.1, -2.4], "PBE0-D3(BJ)": [-9.4, -5.3, -2.5], "r²SCAN-D4": [-8.0, -4.2, -1.5], "ωB97M(2)": [-10.2, -6.0, -3.1], "CCSD(T)": [-10.0, -5.8, -3.0]}}, "H2": {"fastest_at_400_°C": "H2 → 2 H", "log10 of a ceiling on the calculated channels' forward rate per second at 200, 300 and 400 °C": {"ωB97M-V": [-39.8, -31.6, -25.8], "PBE0-D3(BJ)": [-38.0, -30.1, -24.5], "r²SCAN-D4": [-39.4, -31.3, -25.6], "ωB97M(2)": [-39.8, -31.6, -25.8], "CCSD(T)": [-40.2, -31.9, -26.1]}}}}, "simulated_growth": {"about": "Simulated every 25 °C. Growth is the metal's atoms a nm² in the last cycle, and counts from 0.15. It's unlimited, as in chemical vapour deposition, if it's over 30 or if a dose of the precursor by itself still deposits over a quarter as much after 200 to 1,900 s of it, on the shared steps, which lack any traps or routes that this cycle's add. That deposit may then still be changing, by tenfold or more. What one reactant deposits otherwise is named at about that share, and etching is a net loss of the metal. Such rates assume an endless supply of gas. Self-limited growth needn't be saturated, since the cycle may clear the residues that stop a reactant by itself. A window is where growth is self-limited, the metal's share of the deposit is within 9 at.% of the film's, the precursor doesn't go on depositing with its residues, and no foreign solid is named. One is named only if it's favoured at the end of every dose (in unlimited growth, of the precursor's), among the elements and the incomplete set of compounds, nearly all binary, that were calculated. The face also has to hold over one atom a nm² of each of its foreign elements, even if only in whole ligands, so a solid may be favoured within a window too. Of several, the one that gains most for each of its atoms is named, though another may be more stable. All four functionals put every checked deposition from a halide, a carbonyl or RuO4 too far uphill, by about half of its enthalpy's mean size, so a lack of growth, or etching, may be false even where they agree.", "doubt": "With no Hubbard U, rev-vdW-DF2 forms NiO from its elements with a static energy of -1.50 eV, 40% less in size than r²SCAN+rVV10's -2.51, so it may miss an oxide. The precursor's carbon has no sink in the model's main runs, so any that stays shuts the face, and limits the growth by assumption. A lack of deposition by the precursor alone, or a window's upper end, is therefore no sign that it's stable. In the other limit, if its carbon can also become graphite with no barrier, which may be too easy, the precursor alone first goes on depositing at 75 °C in rev-vdW-DF2. Only bare C atoms and chains become graphite, so any other fragments can jam the face, and delay that by over 100 K.", "rev-vdW-DF2": {"outcomes": {"50 °C": "no growth of Ni", "75 to 175 °C": "unlimited growth, with solid C favoured", "200 to 475 °C": "unlimited growth", "500 to 650 °C": "unlimited growth, with solid C favoured"}, "°C": [100, 150, 200, 250, 300, 350, 400], "Ni in a cycle": [3.4, 130, 2200, 22000, 120000, 160000, 160000], "Ni from the precursor alone, with no sink for its carbon": [3.4, 130, 2200, 22000, 120000, 160000, 160000], "Ni from the precursor alone, if its residues can form solids, and its carbon graphite, with no barrier": [3.4, 130, 2200, 22000, 120000, 160000, 160000], "C left in broken ligands by its first dose": [0, 0, 0, 0, 0, 0, 0], "at_50_°C_where_the_cycles_give_no_growth": {"left_on_each_nm2": {"CO*": 9.3, "H*": 6.4, "I*": 0.15, "CH3C*": 0.15}, "most_limiting_step": "CO* → CO(g), in the dose and purge of Ni(CO)4. Its barrier on the bare face is 2.01 eV. Made ten times faster both ways, it raises the growth a few cycles later from 0.029 to 0.2, the most of 3 tried that pile up no residue. Over the last 20 of 200 more cycles the mean growth is 0.19 with that haste, and 0.029 without."}}, "r²SCAN+rVV10": {"outcomes": {"50 °C": "no growth of Ni, with solid C favoured", "75 to 175 °C": "unlimited growth, with solid C favoured", "200 to 475 °C": "unlimited growth", "500 to 650 °C": "unlimited growth, with solid C favoured"}, "°C": [100, 150, 200, 250, 300, 350, 400], "Ni in a cycle": [1.2, 44, 870, 9500, 64000, 160000, 160000], "Ni from the precursor alone, with no sink for its carbon": [1.3, 44, 870, 9500, 64000, 160000, 160000], "Ni from the precursor alone, if its residues can form solids, and its carbon graphite, with no barrier": [1.3, 44, 870, 9500, 64000, 160000, 160000], "C left in broken ligands by its first dose": [0, 0, 0, 0, 0, 0, 0], "at_50_°C_where_the_cycles_give_no_growth": {"left_on_each_nm2": {"H*": 18, "CO*": 8.8, "I*": 0.71, "CH3C*": 0.6}, "most_limiting_step": "CO* → CO(g), in the dose and purge of Ni(CO)4. Its barrier on the bare face is 2.03 eV. Made ten times faster both ways, it raises the growth a few cycles later from 0.024 to 0.16, the most of 5 tried that pile up no residue. Over the last 20 of 200 more cycles the mean growth is 0.17 with that haste, and 0.021 without."}}, "optB88-vdW": {"outcomes": {"50 °C": "no growth of Ni", "75 to 175 °C": "unlimited growth, with solid C favoured", "200 to 475 °C": "unlimited growth", "500 to 625 °C": "unlimited growth, with solid C favoured", "650 °C": "unlimited growth"}, "°C": [100, 150, 200, 250, 300, 350, 400], "Ni in a cycle": [9.4, 350, 5400, 47000, 160000, 160000, 160000], "Ni from the precursor alone, with no sink for its carbon": [10, 350, 5400, 47000, 160000, 160000, 160000], "Ni from the precursor alone, if its residues can form solids, and its carbon graphite, with no barrier": [10, 350, 5400, 47000, 160000, 160000, 160000], "still_changing_in_the_last_cycle": "75 °C", "C left in broken ligands by its first dose": [0, 0, 0, 0, 0, 0, 0], "at_50_°C_where_the_cycles_give_no_growth": {"left_on_each_nm2": {"CO*": 8.9, "H*": 0.86}, "most_limiting_step": "CO* → CO(g), in the dose and purge of Ni(CO)4. Its barrier on the bare face is 1.93 eV. Made ten times faster both ways, it raises the growth a few cycles later from 0.11 to 0.71, the most of 4 tried that pile up no residue. Over the last 20 of 200 more cycles the mean growth is 0.62 with that haste, and 0.1 without."}}, "RPBE": {"outcomes": {"50 to 200 °C": "unlimited growth, with solid C favoured", "225 to 650 °C": "unlimited growth"}, "°C": [100, 150, 200, 250, 300, 350, 400], "Ni in a cycle": [740, 12000, 80000, 170000, 170000, 160000, 160000], "Ni from the precursor alone, with no sink for its carbon": [740, 12000, 80000, 170000, 170000, 160000, 160000], "Ni from the precursor alone, if its residues can form solids, and its carbon graphite, with no barrier": [740, 12000, 80000, 170000, 170000, 160000, 160000], "C left in broken ligands by its first dose": [0, 0, 0, 0, 0, 0, 0]}, "rev-vdW-DF2, if every adsorbate crowds every other": {"50 °C": "no growth of Ni", "75 to 200 °C": "unlimited growth, with solid C favoured", "225 to 500 °C": "unlimited growth", "525 to 650 °C": "unlimited growth, with solid C favoured"}, "rev-vdW-DF2, if a metal atom can join or leave the film with one halogen, as at a kink": {"50 °C": "no growth of Ni", "75 to 175 °C": "unlimited growth, with solid C favoured", "200 to 475 °C": "unlimited growth", "500 to 650 °C": "unlimited growth, with solid C favoured"}}, "one_simulated_cycle": {"about": "Cycle 100 of rev-vdW-DF2's simulation at 75 °C, on each nm². Only the largest amounts are given.", "doses": [{"dose": "Ni(CO)4", "gases_given_off_less_taken_up": {"CO(g)": 1.4, "H2(g)": 0.37, "Ni(CO)4(g)": -0.36}, "left_after_its_purge": {"CO*": 7.8, "I*": 1.6, "CH3C*": 1.4, "H*": 0.69}}, {"dose": "CH3CH2I", "gases_given_off_less_taken_up": {"H2(g)": 0.19, "CO(g)": 0.019, "CH3CH2I(g)": -0.013}, "left_after_its_purge": {"CO*": 7.8, "I*": 1.6, "CH3C*": 1.5, "H*": 0.35}}, {"dose": "H2", "gases_given_off_less_taken_up": {"H2(g)": -0.54}, "left_after_its_purge": {"CO*": 7.8, "I*": 1.6, "CH3C*": 1.5, "H*": 1.4}}], "atoms_still_piling_up_in_each_cycle": {"H": 0.035, "I": 0.013, "C": 0.0098}}, "simulated_window_up_to_400_°C": {"rev-vdW-DF2": "none", "r²SCAN+rVV10": "none", "optB88-vdW": "none", "RPBE": "none", "agreement": "No functional has one.", "rev-vdW-DF2, if every adsorbate crowds every other": "none", "rev-vdW-DF2, if a metal atom can join or leave the film with one halogen, as at a kink": "none"}}